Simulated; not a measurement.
{"formula": "WMn4Al", "space_group": "F-43m", "property": "magnetic ground state among collinear orders", "method": {"name": "r²SCAN", "program": "dft", "known_error": "On metals of V to Ni other than oxides and halides in our tests, it told rightly whether a magnet has a net moment or is an antiferromagnet in 82 of 96, made strong magnets' net moments 14% too large on average, and gave moments to 13 of 22 that have no magnetic order. Its competing phases and elements may have used any of our builds. Put on one zero, their energies agreed within 0.13 meV per atom in nine of ten, but about one magnetic run in fifty ended in another state."}, "notes": ["The moments are spins alone, and a site's is that within a sphere whose radius is about 0.4 of its atom's shortest bond.", "The values with spin–orbit coupling rest on a further run, with no atom moved and the spins started along c. All the others leave it out.", "Plain r²SCAN's moments in the antiferromagnetic metals that we tested were about right where the measured ones are large, but 1 to 2 μB too high where those are about 2 μB or less. Plain r²SCAN also gives moments, small or large, to many metals that have no magnetic order."], "caution": "Some of these results are doubtful; see the notes after them.", "values": {"magnetic_order": "antiferromagnetic", "kind_of_order_is_decided_in_this_method": true, "net_moment_μB_per_formula_unit": 0.0, "site_moments_μB": {"Mn": [2.0, -2.0]}, "with_spin_orbit": {"sizes_of_spin_moments_μB": {"Mn": 2.01}}, "without_it_on_the_same_k_points": {"sizes_of_spin_moments_μB": {"Mn": 2.01}}, "list_of_orders": [{"order": "the ground state's order (spins opposed in 2/3 of the Mn–Mn pairs at 2.33 Å, none at 2.38 Å and 2/3 at 4.08 Å)", "energy_meV_per_magnetic_atom": -51}, {"order": "spins opposed in half of the Mn–Mn pairs at 2.33 Å, none at 2.38 Å, 3/4 of the Mn–W pairs at 2.77 Å and half of the Mn–Mn pairs at 4.08 Å (0.2 μB on W)", "energy_meV_per_magnetic_atom": -29}, {"order": "Mn opposed to W (spins opposed in none of the Mn–Mn pairs at 2.33 Å, none at 2.38 Å, all of the Mn–W pairs at 2.77 Å and none of the Mn–Mn pairs at 4.08 Å) (0.6 μB on W and 1.5 μB on Mn)", "energy_meV_per_magnetic_atom": 0}]}, "structure": {"cell": {"a": 6.723}, "sites": [["W", "4a", 0, 0, 0], ["Mn", "16e", 0.6243, 0.6243, 0.6243], ["Al", "4c", 0.25, 0.25, 0.25]], "relaxed_in": "r²SCAN", "starting_structure": "a calculated one from the Alexandria database"}, "ground_state": {"method": "r²SCAN", "program": "dft", "energy_above_hull_meV_per_atom": 183}, "notes_on_the_results": {"notes": ["By their coarse meshes of k-points, the list's energies can be several meV off.", "Spins are opposed in 2/3 of the Mn–Mn pairs at 2.36 Å and in none at 2.39 Å. The spins form (100) layers 1.7 Å apart, two up and two down.", "This is the lowest state found from 16 collinear starts. The list's distances and energies, per Mn, are from rougher runs with fewer k-points, on the structure relaxed from parallel spins. With the two compared states relaxed and with the full k-points, this state lies 67 meV per Mn below the state that parallel spins led to. Some spins of a parallel start turned over by themselves, so there is no relaxed parallel state to compare with. The list leaves out further states, from +4.7 up.", "In its magnetic order, a distortion strains the crystal by up to 0.9% and shifts atoms by up to 0.03 Å, which is averaged out in the structure that is given."]}}